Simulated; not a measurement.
{"formula": "Ca3Pd2Al3", "space_group": "Pnma", "property": "plasma frequency and Fermi velocity", "method": {"name": "r²SCAN", "program": "The DFT code and BoltzTraP2 26.3.1", "known_error": "In our tests on 28 metals, its plasma frequencies missed the measured ones by 13% in the median and were mostly too high, most of all in the magnets Fe and FeSn, at 1.7 and 2.6 times the measured."}, "notes": ["BoltzTraP2 interpolated the bands from 2424 irreducible k-points. The sums over the Fermi surface are at 300 K, without spin–orbit coupling. The plasma frequency is Drude's, unscreened. All electrons are taken to have one mean free path λ, which isn't calculated. Correlations that make electrons heavier are left out."], "structure": {"cell": {"a": 8.014, "b": 15.323, "c": 5.904}, "sites": [["Ca", "4c", 0.1868, 0.25, 0.1156], ["Ca", "8d", 0.0369, 0.1096, 0.6124], ["Pd", "8d", 0.1203, 0.6017, 0.8818], ["Al", "4c", 0.3405, 0.25, 0.5944], ["Al", "8d", 0.1701, 0.0367, 0.1074]], "relaxed_in": "r²SCAN", "starting_structure": "a calculated one from the Alexandria database"}, "values": {"plasma_frequency_eV": 2.08, "rms_fermi_velocity_1e5_m_per_s": 2.84, "resistivity_times_mean_free_path_1e-16_ohm_m2": 34.7, "lowest_plasma_frequency_eV": 1.86, "highest_plasma_frequency_eV": 2.44, "resistivity_times_mean_free_path_along_best_axis_1e-16_ohm_m2": 27.6, "resistivity_times_mean_free_path_along_worst_axis_1e-16_ohm_m2": 40.5}, "ground_state": {"method": "r²SCAN", "program": "dft", "energy_above_hull_meV_per_atom": 52, "magnetic_order": "none"}, "notes_on_the_results": {"notes": ["The plasma frequency is 2.44 eV along a, 1.90 along c and 1.86 along b, with a root mean square of 2.08. On their own k-mesh, these sums have 0.47 states per eV and atom at the Fermi level.", "The resistivity times λ is 27.6 × 10⁻¹⁶ Ω m² along a, 39.3 along c and 40.5 along b, with a harmonic mean of 34.7."]}, "run_times": {"this_property": ["r²SCAN single point with band energies, 15 runs (32 atoms, 60 k-points): from 31 s (bands at 64 k-points) to 3.7 min (bands at 606 k-points) on 16 vCPUs, summing to 34 min.", "BoltzTraP2, band interpolation and Boltzmann transport, 6 runs (32 atoms, 14 bands): from 2 s (147 irreducible k-points) to 33 s (2,424 irreducible k-points) on 4 vCPUs (Intel Xeon), summing to 52 s.", "Together these used 9.2 vCPU-hours."]}}